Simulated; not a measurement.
{"film": "amorphous HfO₂", "guest": "In", "charge": "+3", "method": "Plane-wave PAW DFT in our DFT code, at Γ, in fixed periodic cells with one added atom of the guest. Many starts were proposed by a learned potential, and r²SCAN found every structure here, with a cutoff of 330 eV, coarse grids and a held total spin. Energies are single points at those structures, with a free spin and the program's search for lower electronic states, in r²SCAN, r²SCAN+rVV10 and PBEsol at 570 eV, and in HSE06 and DD-PBE0 at 510 eV. (The cutoffs are smooth, and the program's warnings quote their upper ends, 10% higher.) Another method may prefer another site, spin or path than r²SCAN's. DD-PBE0 is PBE0 with 1/ε∞ of exact exchange, here 0.23. A full shell with a wide gap was tested for a magnetic state only in r²SCAN. There is no spin–orbit coupling, and no thermal or zero-point term. A cell's highest filled and lowest empty Kohn–Sham levels are given where they lie at the guest, shifted for its images, which can put them outside the gap.", "cells": "The film is modelled by 6 periodic cells, with no surface, which were chosen from 12 for a low energy and a wide gap. First the learned potential PET-MAD-S 1.6 quenched them from the melt at a median rate of about 70 K/ps, with springs to keep hot anions from pairing. r²SCAN, in an earlier build of our DFT code, then aged each by keeping whichever of over 100 local disturbances lowered it, and r²SCAN+rVV10 relaxed it to zero stress. This record uses 4 of them.", "check_against_measurements": "This film and charge haven't been checked. In the method's main check, which it missed, singly charged ions' barriers in SiO₂ and As₂Se₃ were about a quarter too low. Six looser comparisons were from 56% too low to 31% too high, and four disputed or doubtful measurements were missed by factors of 2 to 9.", "known_errors": "Cells' barriers scatter by a median 21% of their mean. A missed chain leaves a barrier too high, and a missed site too low. Searched twice as hard from another seed, 11 barriers under 2.8 eV moved by a mean of 7% (37% at worst). Higher ones are usually too high: 11 moved by a mean of 12% (39% at worst), mostly downwards. The RPA, at r²SCAN's structures, differed from 113 full shells' barriers by a mean of 4%, and VASP's r²SCAN from 14 barriers by 1%. In cells four times as large, 9 barriers at charge +1 moved by a mean of 1.4%, and 3 other saddles weren't found again. Real films have rarer and deeper traps, and other defects, than a few small cells do.", "film_alone": {"atoms_in_a_cell": {"Hf": 36, "O": 72}, "density_g_per_cm3": 9.71, "r²SCAN_permittivity_at_Γ_as_a_median_of_three_cells": {"static": 19.0, "optical": 4.43}, "gap_at_Γ_eV": {"r²SCAN": 4.46, "r²SCAN+rVV10": 4.43, "PBEsol": 3.91, "HSE06": 5.57, "DD-PBE0": 6.14}}, "definitions": "A cell's barrier is the highest top on the lowest chain of hops found that takes the guest from its lowest site to a site at least 10 Å away, and counts from the lowest site. The search, in r²SCAN, pulled the guest from the low sites in many directions, ran elastic bands between some of them, converged the saddles that mattered, and relaxed to both sides of each. The other methods were run only at the first site and r²SCAN's one or two highest tops, so they can miss their own highest. It's that atom's own barrier, with no field and no other defect. The charge is the whole cell's, and the barrier has no correction for its images. The film's strain energy is that of its atoms as they stand, with the guest taken away, over the untouched film. Its lasting change compares the last site with the first, each emptied and relaxed. Two of the film's atoms count as bonded up to 0.33 Å over their covalent radii's sum, unless both are Si, Ge, B or P and they share two or more N, O or C neighbours. A bond is listed as broken or made only if their distance also changes by over 0.5 Å, and a metal's contacts with metals, Si or Ge aren't listed.", "this_charge's_mean_energy_over_the_stablest_at_mid-gap_eV": {"r²SCAN": 0.0, "HSE06": 0.0}, "mean_barrier_eV": {"r²SCAN": 3.75, "r²SCAN+rVV10": 3.77, "PBEsol": 3.4, "HSE06": 3.73, "DD-PBE0": 3.76}, "methods_spread_percent_of_r²SCAN's": 10, "methods_agree_on_the_cells'_order": true, "rates": {"about": "log₁₀ of the rate a second of such a move, from each method's mean barrier, with an assumed prefactor of 10¹³ a second, no field, and the film and the charge unchanged. An error of 0.2 eV is 1.5 powers of ten at 400 °C.", "100 °C": {"r²SCAN": -37.6, "r²SCAN+rVV10": -37.9, "PBEsol": -32.9, "HSE06": -37.4, "DD-PBE0": -37.8, "r²SCAN's_slowest_and_fastest_cells": [-43.4, -35.3]}, "400 °C": {"r²SCAN": -15.1, "r²SCAN+rVV10": -15.2, "PBEsol": -12.5, "HSE06": -14.9, "DD-PBE0": -15.2, "r²SCAN's_slowest_and_fastest_cells": [-18.2, -13.8]}}, "by_cell": {"cell 1": {"search": "4 paths that a learned potential proposed, 198 pulls and 10 bands met 89 sites and 28 converged saddles, in 8,404 force calls, of which the last 4,858 gained little or nothing.", "barrier_eV": {"r²SCAN": 3.66, "r²SCAN+rVV10": 3.68, "PBEsol": 3.31, "HSE06": 3.69, "DD-PBE0": 3.7}, "r²SCAN": {"lowest_site": {"film's_bonds_changed": {"broken": {"Hf–O": 2}, "made": {"Hf–O": 2}}, "guest's_Bader_charge_e": 1.98, "cell's_moment_μB": 0, "film's_strain_energy_eV": 4.58, "atoms_within_3.6_Å_of_the_guest_xyz": "O 1.88 -0.59 -0.63; O 0.17 1.98 0.69; O 0.11 -1.15 1.85; O -0.76 -1.93 -0.72; O -0.81 0.27 -2.10; O -2.00 0.02 1.11; Hf -1.56 -2.12 1.19; O 1.75 1.65 -1.70; O 2.45 0.63 1.74; Hf 1.65 -0.15 -2.73; Hf -1.63 2.02 1.87; O -1.64 2.60 -1.13; Hf -2.33 -1.36 -1.94; Hf 0.34 3.26 -1.09; Hf 3.30 1.05 -0.27"}, "highest_top": {"distance_from_the_lowest_site_Å": 7.7, "film's_bonds_changed_since_then": {"broken": {"Hf–O": 3}, "made": {"Hf–O": 4}}, "neighbours_Å": "O 2.00, O 2.02, O 2.18, O 2.22, O 2.24", "guest's_Bader_charge_e": 1.81, "cell's_moment_μB": 0, "film's_strain_energy_eV": 5.87}, "hops": [{"neighbours_there_Å": "O 2.06, O 2.08, O 2.09, O 2.11, O 2.11", "guest_moves_Å": 3.4, "film's_largest_move_Å": 1.2, "lesser_sites_passed": 3}, {"neighbours_at_the_top_Å": "O 1.99, O 2.01, O 2.06, O 2.13", "neighbours_there_Å": "O 2.03, O 2.04, O 2.14, O 2.17, O 2.18, O 2.35", "guest_moves_Å": 2.8, "film's_largest_move_Å": 2.0}, {"neighbours_at_the_top_Å": "O 1.98, O 2.00, O 2.04, O 2.10, O 2.47, O 2.50", "neighbours_there_Å": "O 1.99, O 2.10, O 2.16, O 2.17, O 2.21, O 2.34", "guest_moves_Å": 2.8, "film's_largest_move_Å": 2.0, "lesser_sites_passed": 3}, {"neighbours_at_the_top_Å": "O 2.00, O 2.02, O 2.18, O 2.22, O 2.24", "guest_moves_Å": 4.4, "film's_largest_move_Å": 1.8}, {"guest_moves_Å": 0.3, "film's_largest_move_Å": 0.9, "lesser_sites_passed": 1}, {"neighbours_at_the_top_Å": "O 1.98, O 2.05, O 2.08, O 2.30, O 2.63", "neighbours_there_Å": "O 2.04, O 2.13, O 2.16, O 2.20, O 2.23, O 2.45", "guest_moves_Å": 2.5, "film's_largest_move_Å": 1.0}], "film's_bonds_changed_at_the_end": {"broken": {"Hf–O": 10}, "made": {"Hf–O": 10}}, "lasting_change_in_the_film_eV": 2.33}}, "cell 2": {"search": "6 paths that a learned potential proposed, 442 pulls and 24 bands met 125 sites and 37 converged saddles, in 15,219 force calls, of which the last 5,237 gained little or nothing.", "barrier_eV": {"r²SCAN": 3.58, "r²SCAN+rVV10": 3.63, "PBEsol": 3.21, "HSE06": 3.43, "DD-PBE0": 3.49}, "r²SCAN": {"lowest_site": {"film's_bonds_changed": {"broken": {"Hf–O": 20}, "made": {"Hf–O": 27}}, "neighbours_Å": "O 2.02, O 2.06, O 2.17, O 2.21, O 2.30, O 2.31", "guest's_Bader_charge_e": 1.99, "cell's_moment_μB": 0, "film's_strain_energy_eV": 2.93, "atoms_within_3.6_Å_of_the_guest_xyz": "O -1.82 0.85 0.22; O 1.18 -1.62 0.45; O 0.18 1.38 -1.67; O 0.02 -0.44 2.17; O -0.97 -1.48 -1.46; O 1.67 1.34 0.87; O -1.95 -2.09 1.06; Hf 2.26 -0.34 2.02; Hf 2.25 1.85 -1.29; Hf -3.07 -0.87 -0.25; O 3.05 -0.02 -1.36; Hf -0.29 -2.63 2.11; Hf -1.77 2.26 -1.93; O -2.83 0.29 -2.16; Hf -1.22 -0.56 -3.33"}, "highest_top": {"distance_from_the_lowest_site_Å": 3.9, "film's_bonds_changed_since_then": {"broken": {"Hf–O": 16}, "made": {"Hf–O": 14}}, "neighbours_Å": "O 2.06, O 2.09, O 2.23, O 2.23, O 2.35, O 2.52", "guest's_Bader_charge_e": 1.93, "cell's_moment_μB": 0, "lowest_empty_level": {"over_the_film's_valence_edge_eV": 3.42, "share_on_the_guest": 0.24}, "film's_strain_energy_eV": 5.24}, "hops": [{"top_eV": 1.19, "neighbours_at_the_top_Å": "O 2.12, O 2.13, O 2.15, O 2.15, O 2.19, O 2.47", "next_site_eV": 0.55, "neighbours_there_Å": "O 2.08, O 2.09, O 2.11, O 2.23, O 2.31, O 2.34, O 2.49", "guest_moves_Å": 0.4, "film's_largest_move_Å": 1.5, "lesser_sites_passed": 2}, {"top_eV": 1.52, "neighbours_at_the_top_Å": "O 1.97, O 2.05, O 2.08, O 2.30", "next_site_eV": 0.91, "neighbours_there_Å": "O 2.06, O 2.08, O 2.09, O 2.10, O 2.22", "guest_moves_Å": 2.6, "film's_largest_move_Å": 0.8, "lesser_sites_passed": 2}, {"top_eV": 3.58, "neighbours_at_the_top_Å": "O 2.06, O 2.09, O 2.23, O 2.23, O 2.35, O 2.52", "next_site_eV": 2.97, "guest_moves_Å": 3.3, "film's_largest_move_Å": 0.8}, {"top_eV": 3.4, "neighbours_at_the_top_Å": "O 2.06, O 2.12, O 2.12, O 2.23, O 2.57, O 2.67, Hf 2.86", "next_site_eV": 1.26, "guest_moves_Å": 4.1, "film's_largest_move_Å": 0.9, "lesser_sites_passed": 4}, {"top_eV": 3.1, "top_is": "the highest point of a pull or a band, as no saddle converged", "neighbours_at_the_top_Å": "O 1.92, O 2.05, O 2.08, O 2.19, O 2.35, O 2.40", "next_site_eV": 1.67, "neighbours_there_Å": "O 2.05, O 2.08, O 2.12, O 2.17, O 2.29, O 2.39", "guest_moves_Å": 0.2, "film's_largest_move_Å": 1.1}, {"top_eV": 2.18, "neighbours_there_Å": "O 2.02, O 2.02, O 2.03, O 2.25, O 2.26", "guest_moves_Å": 2.4, "film's_largest_move_Å": 2.4, "lesser_sites_passed": 2}], "film's_bonds_changed_at_the_end": {"broken": {"Hf–O": 25}, "made": {"Hf–O": 22}}, "lasting_change_in_the_film_eV": 2.97}}, "cell 3": {"search": "7 paths that a learned potential proposed, 224 pulls and 10 bands met 88 sites and 23 converged saddles, in 8,713 force calls, of which the last 4,916 gained little or nothing.", "barrier_eV": {"r²SCAN": 3.58, "r²SCAN+rVV10": 3.6, "PBEsol": 3.21, "HSE06": 3.62, "DD-PBE0": 3.65}, "r²SCAN": {"lowest_site": {"film's_bonds_changed": {"broken": {"Hf–O": 2}, "made": {"Hf–O": 1}}, "neighbours_Å": "O 2.01, O 2.12, O 2.17, O 2.18, O 2.25", "guest's_Bader_charge_e": 1.94, "cell's_moment_μB": 0, "lowest_empty_level": {"over_the_film's_valence_edge_eV": 3.55, "share_on_the_guest": 0.26}, "film's_strain_energy_eV": 4.45}, "highest_top": {"distance_from_the_lowest_site_Å": 6.7, "film's_bonds_changed_since_then": {"broken": {"Hf–O": 6}, "made": {"Hf–O": 5}}, "guest's_Bader_charge_e": 1.87, "cell's_moment_μB": 0, "film's_strain_energy_eV": 6.37}, "hops": [{"top_eV": 0.91, "next_site_eV": 0.26, "neighbours_there_Å": "O 2.08, O 2.14, O 2.15, O 2.19, O 2.38", "guest_moves_Å": 2.4, "film's_largest_move_Å": 1.5, "lesser_sites_passed": 1}, {"top_eV": 2.98, "neighbours_at_the_top_Å": "O 2.02, O 2.10, O 2.11, O 2.18, O 2.23, O 2.52", "next_site_eV": 2.56, "neighbours_there_Å": "O 2.01, O 2.10, O 2.12, O 2.15, O 2.17", "guest_moves_Å": 2.3, "film's_largest_move_Å": 1.8}, {"top_eV": 3.58, "next_site_eV": 2.1, "guest_moves_Å": 3.1, "film's_largest_move_Å": 1.8, "lesser_sites_passed": 2}, {"top_eV": 3.15, "neighbours_at_the_top_Å": "O 2.00, O 2.12, O 2.13, O 2.21, O 2.23, O 2.66, Hf 2.78", "next_site_eV": 1.4, "neighbours_there_Å": "O 2.09, O 2.12, O 2.14, O 2.15, O 2.20, O 2.67", "guest_moves_Å": 5.0, "film's_largest_move_Å": 0.9, "lesser_sites_passed": 2}, {"top_eV": 3.01, "next_site_eV": 1.23, "neighbours_there_Å": "O 2.04, O 2.10, O 2.11, O 2.23, O 2.28", "guest_moves_Å": 1.4, "film's_largest_move_Å": 2.0, "lesser_sites_passed": 2}, {"top_eV": 2.59, "neighbours_at_the_top_Å": "O 1.92, O 1.94, O 2.06", "next_site_eV": 0.12, "neighbours_there_Å": "O 2.08, O 2.12, O 2.13, O 2.25, O 2.27, O 2.37", "guest_moves_Å": 3.6, "film's_largest_move_Å": 0.8}], "film's_bonds_changed_at_the_end": {"broken": {"Hf–O": 4}, "made": {"Hf–O": 6}}, "lasting_change_in_the_film_eV": 1.85}}, "cell 4": {"search": "8 paths that a learned potential proposed, 338 pulls and 16 bands met 199 sites and 53 converged saddles, in 17,894 force calls, of which the last 4,809 gained little or nothing.", "barrier_eV": {"r²SCAN": 4.17, "r²SCAN+rVV10": 4.18, "PBEsol": 3.87, "HSE06": 4.17, "DD-PBE0": 4.2}, "r²SCAN": {"lowest_site": {"film's_bonds_changed": {"broken": {"Hf–O": 17}, "made": {"Hf–O": 20}}, "guest's_Bader_charge_e": 1.95, "cell's_moment_μB": 0, "lowest_empty_level": {"over_the_film's_valence_edge_eV": 3.41, "share_on_the_guest": 0.3}, "film's_strain_energy_eV": 4.16}, "highest_top": {"distance_from_the_lowest_site_Å": 4.3, "film's_bonds_changed_since_then": {"broken": {"Hf–O": 13}, "made": {"Hf–O": 9}}, "neighbours_Å": "O 1.96, O 1.96, O 2.08, O 2.24, O 2.54, O 2.63", "guest's_Bader_charge_e": 1.91, "cell's_moment_μB": 0, "film's_strain_energy_eV": 6.17, "atoms_within_3.6_Å_of_the_guest_xyz": "O 0.41 1.90 0.18; O -1.10 -1.28 -1.01; O 0.55 -1.37 1.47; O -1.37 0.57 1.67; O 2.26 0.19 -1.13; O -2.23 1.07 -0.89; O 1.32 -2.21 -1.46; Hf -0.15 -2.99 -0.17; O -0.53 0.51 -3.01; Hf -1.00 2.57 -1.52; Hf 2.32 2.15 -0.54; Hf -0.44 -0.52 3.16; Hf -0.45 2.47 2.09; Hf 0.02 -1.44 -2.94; O -1.82 -2.72 0.91; O 0.79 1.13 3.11"}, "hops": [{"top_eV": 2.11, "top_is": "the highest point of a pull or a band, as no saddle converged", "next_site_eV": 0.26, "neighbours_there_Å": "O 2.04, O 2.05, O 2.06, O 2.18, O 2.52", "guest_moves_Å": 0.5, "film's_largest_move_Å": 1.6, "lesser_sites_passed": 2}, {"top_eV": 1.92, "neighbours_at_the_top_Å": "O 1.95, O 1.96, O 2.10", "next_site_eV": 1.19, "neighbours_there_Å": "O 2.06, O 2.08, O 2.15, O 2.16, O 2.18, O 2.54", "guest_moves_Å": 2.2, "film's_largest_move_Å": 0.5}, {"top_eV": 4.17, "neighbours_at_the_top_Å": "O 1.96, O 1.96, O 2.08, O 2.24, O 2.54, O 2.63", "next_site_eV": 3.58, "neighbours_there_Å": "O 2.00, O 2.05, O 2.08, O 2.10, O 2.17, O 2.47", "guest_moves_Å": 3.0, "film's_largest_move_Å": 1.4, "lesser_sites_passed": 3}, {"top_eV": 4.04, "neighbours_at_the_top_Å": "O 1.97, O 2.03, O 2.04, O 2.24, O 2.26, O 2.38", "next_site_eV": 2.05, "guest_moves_Å": 1.7, "film's_largest_move_Å": 1.5, "lesser_sites_passed": 2}, {"top_eV": 3.74, "neighbours_at_the_top_Å": "O 2.01, O 2.02, O 2.06, O 2.26", "neighbours_there_Å": "O 2.13, O 2.14, O 2.17, O 2.24, O 2.27, O 2.29", "guest_moves_Å": 3.0, "film's_largest_move_Å": 0.9, "lesser_sites_passed": 1}, {"top_eV": 3.49, "neighbours_at_the_top_Å": "O 2.02, O 2.09, O 2.12, O 2.18, O 2.21, O 2.67", "next_site_eV": 3.08, "neighbours_there_Å": "O 2.01, O 2.03, O 2.06, O 2.14, O 2.20", "guest_moves_Å": 2.5, "film's_largest_move_Å": 2.1, "lesser_sites_passed": 2}], "film's_bonds_changed_at_the_end": {"broken": {"Hf–O": 18}, "made": {"Hf–O": 14}}, "lasting_change_in_the_film_eV": -0.83}}}, "doubts": ["Some of these results are doubtful; see the notes after them."], "notes_on_the_results": {"doubts": ["In cell 1 the guest leaves the film damaged, so a lower way probably exists, which may be a collective one.", "In cell 2 the guest leaves the film damaged, so a lower way probably exists, which may be a collective one.", "In cell 3 the guest leaves the film damaged, so a lower way probably exists, which may be a collective one."]}, "run_times": ["further relaxations at one charge, in r²SCAN at the searches' cutoff, in our DFT code, 4 runs (109 atoms): 64 to 86 s each on one H100.", "a stretch of the search for hops, in r²SCAN at the searches' cutoff, in our DFT code, 8 runs (109 atoms): 402 to 1,698 s each on one H100.", "searches for saddles and their ends with a learned potential, and not DFT, 8 runs (109 atoms): 424 to 817 s each on one shared H100.", "saddles from proposed paths, in r²SCAN at the searches' cutoff, in our DFT code, 4 runs (109 atoms): 99 to 199 s each on one H100.", "single points in r²SCAN, with the search for lower states, in our DFT code, 16 runs (108 to 109 atoms): 114 to 936 s each on 8 vCPUs (AMD EPYC 9755).", "single points in r²SCAN, then r²SCAN+rVV10, then PBEsol, with the search for lower states, in our DFT code, 11 runs (109 atoms): 190 to 401 s each on 8 vCPUs (AMD EPYC 9755).", "single points in HSE06, then DD-PBE0, with the search for lower states, in our DFT code, 11 runs (109 atoms): 17 to 26 s each on one H100.", "relaxations of the film with the guest taken out, in r²SCAN at the searches' cutoff, in our DFT code, 4 runs (108 atoms): 348 to 652 s each on 4 vCPUs (AMD EPYC 9755).", "bands that could complete a lower chain, in r²SCAN at the searches' cutoff, in our DFT code, 2 runs (109 atoms): 16 to 50 s each on one H100."]}